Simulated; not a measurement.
{"property": "core-level binding energies and their shifts (XPS)", "surface": "bare AlN(10-10)", "species": "H2O2 (hydrogen peroxide), after a reaction on the surface. It is split into O2 (bonded to the surface's Al) and 2 × H (bonded to the surface's N). Within the adsorbate 2 O–H bonds opened.", "structure_from": "r²SCAN+rVV10 in our DFT code relaxed it, after a search with a learned potential. That search was for the whole adsorbate and met this product on the way, so other products may lie lower, and the barrier to it wasn't calculated. In that functional it lies at -4.39 eV from the clean slab and the free adsorbate.", "series": ["Core levels of the products of the adsorption of oxidants on bare AlN(10-10), changing the oxidant", "Core levels of the products of the adsorption of H2O2 on the bare nonpolar faces of hexagonal semiconductors, changing the compound"], "slab": "The slab was cut from the bulk crystal, with 4 bilayers and a bare, relaxed back. The lowest 2 are held. Here its cell has 48 Al, 48 N, 2 O and 2 H in all, on 0.93 nm², which makes 1.08 of the added species per nm².", "definition": "A binding energy is the energy that takes one electron out of that atom's core shell, with the other electrons relaxed and the nuclei held, as in the main line of an X-ray photoelectron spectrum (XPS). It counts from the clean face's vacuum level, with the substrate's own lines held where they are on the clean face, as spectra are aligned in practice. A measured spectrum counts from the sample's Fermi level, and so lies several eV lower, so it's the distances between the lines here, the substrate's included, that compare with one. A shift is this line less the other, so that a positive one is a higher binding energy. Its initial-state part is the change in the depth of the shell's Kohn–Sham level without a hole, and its final-state part is the rest, which is negative where the hole is better screened. Satellites, multiplets and vibrations are left out.", "method": "Plane-wave PAW DFT in VASP 6.6.1, in r²SCAN, HSE06 and PBEsol, all on that one structure, with a cutoff of 450 eV, real-space projectors, Gaussian smearing of 0.05 eV, the Γ point, and the Coulomb kernel cut off across the vacuum. The PAW files are Al_GW, N_GW, O and H. Each energy is the difference of two self-consistent total energies, with and without the hole (ΔSCF). The hole is spherical and has no spin, and the rest of the core is frozen. The runs have no spin. The electron leaves the slab. Our own classical correction turns the thin slab, with a hole in every cell, into a thick solid with one hole. It treats the hole as a charge in a layered dielectric (after Komsa and Pasquarello, Phys. Rev. Lett. 110, 095505, 2013), whose permittivity is the slab's own answer to a field in r²SCAN. With a hole the bands' fillings are held, with few or no empty bands, so VASP's warnings of too few bands and of their order are expected. The energy is minimised until a step gains under 3 meV, or for at most 16 steps (twice, if those still gain over 30), in PBEsol from the ground state's orbitals, and then in each other functional from the last one's. That aims at the state which grows out of the ground state, though where the hole pulls an empty level down, electrons can drift into it. Charges are Bader's, from critic2, and count the hole's own. They're only a rough guide to a shift, since a hole makes its atom's basin swell, and the border between two atoms of one element moves easily. So a species' gain of Bader electrons overstates what the hole draws from the slab, most of all where its atom is bonded to the surface. A bond here is a distance within about 0.4 Å of the sum of two covalent radii.", "scale": "The calculation gives only differences, so each functional is made to match one measured line of each element, which no shift depends on: O 1s at 539.9 eV in H2O gas (as given by Ozaki et al., 2016); Al 2p3/2 at 72.7 eV from the Fermi level in aluminium (as given by Preobrajenski et al., 2021), with HSE06 made to match r²SCAN on AlCl3 gas instead; N 1s at 405.52 eV in NH3 gas (as given by Jana and Herbert, 2023). ", "known_errors": "Our lab check was on OH, water and small molecules on oxides, half of them on TiO₂. r²SCAN missed 14 measured shifts between two lines of one element in one sample by 0.30 eV on average, or 11% of their mean size (HSE06 by 0.31 eV and PBEsol by 0.29 eV), and by 1.1 at most, and had the right sign in 14 of the 14 of 0.2 eV or more. It missed 4 distances between lines of unlike elements by 0.34 eV on average, or 0.16% (HSE06 by 0.26 eV and PBEsol by 0.53 eV), and by 0.5 at most. That met our own marks. It had no case like this one, with such a species on this sort of substrate, so these values' errors may be larger. The scale of Al is set in a metallic crystal, and carries over to other materials less well. On such scales r²SCAN's binding energies of gases were off from measurements by -0.1 to +0.1 eV for Sn, -1.2 to -0.3 eV for Ti, -1.1 to -0.3 eV for Cr, +0.3 to +0.4 eV for Fe and +0.2 to +0.9 eV for Co (at most 0.3%), and no other element was tested. A distance between such a line and another element's has that error too, and shifts between like compounds should be surer. On the molecules by which we chose the PAW files, r²SCAN's shifts differed on average from those of all-electron PySCF, whose whole core relaxes, by 0.03 eV for O (2%; 8 molecules; 0.05 eV in the final-state part alone), 0.15 eV for Al (6%; 6 molecules; 0.09 eV in the final-state part alone) and 0.04 eV for N (1%; 8 molecules; 0.02 eV in the final-state part alone). In tests on a few insulators and semiconductors, a line moved by 0.03 eV on average and 0.16 at most with the holes twice as far apart, at the same coverage (21 holes, in PBEsol); by 0.03 eV on average and 0.10 at most with a thicker slab (9 holes, in PBEsol); by 0.01 eV on average and 0.08 at most with a finer k-mesh (15 holes, in PBEsol); by 0.03 eV on average and 0.13 at most with a cutoff of 600 eV and exact projectors (9 holes, in r²SCAN). Between our thin slabs of one compound, the distance of the substrate's own lines from each other varies by up to about 0.4 eV (0.7 in SrTiO₃). No shift of a surface species from a free molecule was checked against measurements, and such a one also has the error of the face's vacuum level. The lines are for this coverage, and include the field of the species in the other cells. In three PBEsol tests outside metals, a quarter of the coverage moved a line by 0.14 to 0.37 eV, or 14 to 27% of the species' change to the vacuum level. A line also depends on its structure: bonds 0.02 Å shorter moved one molecule's Hf 4f by 0.22 eV.", "substrate": {"about": "Its own lines are of a hole on one atom near the clean slab's middle, which is only 4 Å under its outermost atoms, moved by their initial-state shifts to the mean of that element's atoms there.", "binding_energy_eV": {"Al 2p3/2": {"r²SCAN": 77.53, "HSE06": 77.4, "PBEsol": 77.48}, "N 1s": {"r²SCAN": 401.11, "HSE06": 401.12, "PBEsol": 401.35}}, "electronic_permittivity_in_the_slab's_middle_in_r²SCAN": 4.3, "change_of_the_vacuum_level_from_the_clean_face's_in_r²SCAN_eV": 0.81}, "lines": [{"line": "O 1s", "atom": "O1", "which_is": "O in O2, bonded to O, and to Al of the surface", "atoms_like_it_with_itself": 2, "bond_lengths_ang": {"O": [1.5], "surface Al": [1.77]}, "height_over_the_clean_face's_outermost_heavy_atom_ang": 1.7, "doubt": "Its energy was slow to settle, probably as electrons drifted into a level that the hole pulls down. So every functional's value may include some or all of that transfer, and a measured line may be split, or lie higher. ", "binding_energy_eV": {"r²SCAN": 535.46, "HSE06": 535.45, "PBEsol": 535.68}, "shifts": [{"from": "free H2O2's O bonded to H and O", "eV": {"r²SCAN": -5.42, "HSE06": -5.45, "PBEsol": -5.29}, "initial-state_part_in_r²SCAN_eV": -2.63, "final-state_part_in_r²SCAN_eV": -2.79}], "in_r²SCAN": {"bader_charge_without_and_with_the_hole_e": [-0.81, -0.42], "species'_gain_of_bader_electrons_with_the_hole": 0.29, "range_of_the_like_atoms'_initial-state_shifts_from_this_one_eV": [0.0, 0.05], "correction_for_the_hole's_images_already_included_eV": 3.5}}, {"line": "Al 2p3/2", "atom": "Al2", "which_is": "surface Al bonded to 3 N, and to O of the species", "atoms_like_it_with_itself": 2, "bond_lengths_ang": {"N": [1.86, 1.92, 1.93], "species O": [1.77]}, "height_over_the_clean_face's_outermost_heavy_atom_ang": 0.1, "binding_energy_eV": {"r²SCAN": 77.79, "HSE06": 77.7, "PBEsol": 77.72}, "shifts": [{"from": "the substrate's own line", "eV": {"r²SCAN": 0.26, "HSE06": 0.3, "PBEsol": 0.24}, "initial-state_part_in_r²SCAN_eV": -0.07, "final-state_part_in_r²SCAN_eV": 0.33}], "in_r²SCAN": {"bader_charge_without_and_with_the_hole_e": [2.42, 2.73], "range_of_the_like_atoms'_initial-state_shifts_from_this_one_eV": [0.0, 0.15], "correction_for_the_hole's_images_already_included_eV": 3.27}}, {"line": "N 1s", "atom": "N3", "which_is": "surface N bonded to H and 3 Al", "atoms_like_it_with_itself": 2, "bond_lengths_ang": {"H": [1.02], "Al": [1.86, 1.87, 1.93]}, "height_over_the_clean_face's_outermost_heavy_atom_ang": 0.0, "binding_energy_eV": {"r²SCAN": 402.22, "HSE06": 402.22, "PBEsol": 402.38}, "shifts": [{"from": "the substrate's own line", "eV": {"r²SCAN": 1.11, "HSE06": 1.1, "PBEsol": 1.03}, "initial-state_part_in_r²SCAN_eV": 0.35, "final-state_part_in_r²SCAN_eV": 0.76}], "in_r²SCAN": {"bader_charge_without_and_with_the_hole_e": [-2.03, -1.6], "range_of_the_like_atoms'_initial-state_shifts_from_this_one_eV": [0.0, 0.15], "correction_for_the_hole's_images_already_included_eV": 3.26}}], "agreement_of_the_functionals": {"shifts_whose_sign_they_agree_on": 3, "shifts_whose_sign_they_disagree_on": 0, "their_mean_span": "0.10 eV, or 4% of the shifts' mean size"}, "clean_face's_top_atoms'_binding_energies_in_r²SCAN_eV": ["N bonded to 3 Al, 0.0 Å deep: 400.17", "Al bonded to 3 N, 0.2 Å deep: 78.31", "Al bonded to 4 N, 0.8 Å deep: 77.14", "N bonded to 4 Al, 0.8 Å deep: 401.69"], "structure": {"about": "In Å, with z along the outward normal. The atoms with lines are numbered, and the rest of the species and the slab's nearest atoms follow.", "cell_ang": [[10.556, 0.0, 0.0], [-4.685, 8.773, 0.0], [0.0, 0.0, 21.0]], "atoms": ["O1 0.00 0.00 0.00", "Al2 -0.77 0.10 -1.59", "N3 0.95 3.24 -1.71", "O 1.01 1.10 -0.01", "H 0.80 3.41 -0.71", "Al 1.72 1.47 -1.60", "Al -0.69 3.01 -2.55", "N 0.74 0.32 -2.66", "Al 2.08 4.51 -2.50", "N -1.96 -1.12 -2.47", "N -1.76 1.75 -1.67", "H -1.86 1.99 -0.68", "Al 7.49 7.44 -2.49", "N 3.43 1.76 -2.45", "N 2.29 3.97 -4.32", "N -7.45 -4.11 -2.53", "N 6.43 6.16 -1.75", "N -4.72 -2.62 -2.52", "Al 4.77 5.96 -2.44", "N -0.43 2.52 -4.34", "N 3.69 4.69 -1.68", "Al 0.46 0.84 -4.38", "Al -2.24 -0.61 -4.32", "Al -3.46 1.53 -2.48", "Al -3.69 -1.23 -1.86", "Al -6.46 -2.67 -1.93", "Al 4.49 3.13 -1.86", "Al 3.17 2.28 -4.31"]}, "run_times": ["the ground state of a slab in VASP, in PBEsol and then r²SCAN and then HSE06, with its answer to a field (100 atoms): 368 s on 16 vCPUs (Intel Xeon).", "a core hole of a slab in VASP, in PBEsol and then r²SCAN and then HSE06, 3 runs (100 atoms): 273 to 460 s each on 16 vCPUs (AMD EPYC, Intel Xeon)."]}